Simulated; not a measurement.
{"formula": "Ba2MgIn", "space_group": "Imm2", "property": "relaxed structure and formation energy", "method": {"name": "r²SCAN", "program": "dft", "known_error": "On alloys and other crystals with few anions or none in our tests, it missed measured formation enthalpies by 0.05 eV per atom and volumes by 1.5% on average. Its competing phases and elements may have used any of our builds. Put on one zero, their energies agreed within 0.13 meV per atom in nine of ten, but about one magnetic run in fifty ended in another state."}, "notes": ["A learned potential took the relaxation's first steps, and DFT finished it. No distortion of lower symmetry was looked for, except any that an order of spins or orbitals brings, so the crystal may be unstable against one.", "The hull is built from a list of measured and predicted phases of these elements, in the same method. Most of those were relaxed by a learned potential and then loosely by DFT, which in a few left the potential's cell as it was.", "The states at the Fermi level are averaged over about 0.1 eV.", "A label such as Ba1 counts that element's sites, in the structure's order.", "The formation energy is relative to bcc Ba, hcp Mg and tetragonal In."], "caution": "Some of these results are doubtful; see the notes after them.", "structure": {"cell": {"a": 4.181, "b": 6.03, "c": 12.359}, "sites": [["Ba", "2a", 0, 0, 0], ["Ba", "2b", 0, 0.5, 0.1908], ["Mg", "2a", 0, 0, 0.415], ["In", "2b", 0, 0.5, 0.7469]], "relaxed_in": "r²SCAN", "before_relaxation": {"source": "a calculated one from the Alexandria database", "space_group": "Imm2", "cell": {"a": 4.108, "b": 6.087, "c": 12.469}, "sites": [["Ba", "2a", 0, 0, 0], ["Ba", "2b", 0, 0.5, 0.1932], ["Mg", "2a", 0, 0, 0.4232], ["In", "2b", 0, 0.5, 0.7489]]}}, "values": {"formation_energy_eV_per_atom": -0.301, "energy_above_hull_meV_per_atom": 73, "cohesive_energy_eV_per_atom": 2.35, "band_gap_eV": 0.0, "states_at_fermi_level_per_eV_per_atom": 0.52, "unenhanced_sommerfeld_coefficient_mJ_per_K2_per_mol_of_atoms": 1.23, "density_g_per_cm3": 4.41, "volume_Å3_per_atom": 38.94, "magnetic_order": "ferrimagnetic", "kind_of_order_is_decided_in_this_method": true, "net_moment_μB_per_formula_unit": 0.1, "dimensions_of_bonding": 3, "is_polar": true, "nearest_neighbours_Å": {"Mg–In": 2.95, "Ba–In": 3.7}, "neighbours": {"Ba1": "2 In at 3.70 Å, 4 Mg at 3.82 Å and 6 Ba (2 at 3.83, 2 at 4.18 and 2 at 4.36 Å) [2 more In at 4.34 Å]", "Ba2": "4 In at 3.73 Å, 6 Ba (2 at 3.83, 2 at 4.18 and 2 at 4.36 Å) and 4 Mg (2 at 4.00 and 2 at 4.09 Å)", "Mg": "2 In at 2.95 Å (90° apart) and 8 Ba (4 at 3.82, 2 at 4.00 and 2 at 4.09 Å)", "In": "2 Mg at 2.95 Å (90° apart) and 6 Ba (2 at 3.70 and 4 at 3.73 Å)"}, "lowest_mixture_of_other_formulas": [{"formula": "Ba28In11", "space_group": "Imm2", "share_of_atoms": 0.433, "formation_energy_eV_per_atom": -0.395, "structure_is_by_analogy": true}, {"formula": "BaMgIn", "space_group": "P4/nmm", "share_of_atoms": 0.383, "formation_energy_eV_per_atom": -0.439, "structure_is_from": "Alexandria"}, {"formula": "BaMg2", "space_group": "P6_3/mmc", "share_of_atoms": 0.183, "formation_energy_eV_per_atom": -0.097, "structure_is_from": "the Materials Project"}], "energy_above_that_mixture_meV_per_atom": 56}, "notes_on_the_results": {"notes": ["The crystal lies 73 meV per atom above another structure of this formula, one from Alexandria in space group Cmcm. That structure has a formation energy of −0.375 eV per atom and 38.5 Å³ per atom, and is listed with 8 atoms in its primitive cell. On its own mesh of k-points, that structure's gap is zero in r²SCAN.", "DFT often gives a metal weak moments that the real one lacks, so this one's may not be real."]}, "run_times": {"relaxation_and_ground_state": ["The learned potential PET-MAD, first guess at the structure, which DFT may not use (4 atoms): 11 s on 4 vCPUs (AMD EPYC).", "r²SCAN single point, 9 runs: from 7 s (4 atoms, 192 k-points, light settings) to 85 s (8 atoms, 96 k-points, spin-polarised, light settings) on 4 vCPUs (Intel Xeon), summing to 4.3 min.", "r²SCAN single point, 2 runs (8 atoms, spin-polarised, light settings): 15 s (120 k-points) and 34 s (128 k-points) on 16 vCPUs (Intel Xeon).", "r²SCAN relaxation, 3 runs (4 atoms): from 23 s (243 k-points, spin-polarised, 6 steps) to 2.1 min (1,536 k-points, spin-polarised, 7 steps) on 16 vCPUs (Intel Xeon), summing to 3.2 min.", "r²SCAN single point with band energies (4 atoms, 1,536 k-points, bands at 233 k-points, spin-polarised): 75 s on 16 vCPUs (Intel Xeon).", "Together these used 1.7 vCPU-hours."]}}